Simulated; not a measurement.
{"formula": "La2Cu3Zn2", "space_group": "Cmcm", "property": "relaxed structure and formation energy", "method": {"name": "r²SCAN", "program": "dft", "known_error": "On alloys and other crystals with few anions or none in our tests, it missed measured formation enthalpies by 0.05 eV per atom and volumes by 1.5% on average. Its competing phases and elements may have used any of our builds. Put on one zero, their energies agreed within 0.13 meV per atom in nine of ten, but about one magnetic run in fifty ended in another state."}, "notes": ["A learned potential took the relaxation's first steps, and DFT finished it. No distortion of lower symmetry was looked for, except any that an order of spins or orbitals brings, so the crystal may be unstable against one.", "The hull is built from a list of measured and predicted phases of these elements, in the same method. Most of those were relaxed by a learned potential and then loosely by DFT, which in a few left the potential's cell as it was.", "In our tests the cohesive energies of 22 transition metals missed by 0.4 eV per atom on average, and a compound carries its elements' errors in proportion.", "The states at the Fermi level are averaged over about 0.1 eV.", "A label such as La1 counts that element's sites, in the structure's order.", "The formation energy is relative to double hcp La, fcc Cu and hcp Zn.", "Our list of phases has no other structure of this formula, so none was compared."], "structure": {"cell": {"a": 4.213, "b": 18.248, "c": 7.214}, "sites": [["La", "4c", 0, 0.0652, 0.25], ["La", "4c", 0, 0.8482, 0.25], ["Cu", "4c", 0, 0.2292, 0.25], ["Cu", "8f", 0, 0.4419, 0.0755], ["Zn", "8f", 0, 0.3071, 0.5637]], "relaxed_in": "r²SCAN", "before_relaxation": {"source": "a calculated one from the Alexandria database", "space_group": "Cmcm", "cell": {"a": 4.246, "b": 18.418, "c": 7.256}, "sites": [["La", "4c", 0, 0.0631, 0.25], ["La", "4c", 0, 0.8471, 0.25], ["Cu", "4c", 0, 0.2281, 0.25], ["Cu", "8f", 0, 0.4417, 0.0758], ["Zn", "8f", 0, 0.3086, 0.5633]]}}, "values": {"formation_energy_eV_per_atom": -0.239, "energy_above_hull_meV_per_atom": 33, "cohesive_energy_eV_per_atom": 3.45, "band_gap_eV": 0.0, "states_at_fermi_level_per_eV_per_atom": 0.64, "unenhanced_sommerfeld_coefficient_mJ_per_K2_per_mol_of_atoms": 1.51, "density_g_per_cm3": 7.18, "volume_Å3_per_atom": 19.81, "magnetic_order": "none", "dimensions_of_bonding": 3, "is_polar": false, "nearest_neighbours_Å": {"Cu–Cu": 2.38, "Cu–Zn": 2.58, "La–Cu": 2.99}, "neighbours": {"La1": "9 Cu (1 at 2.99, 4 at 3.16 and 4 at 3.33 Å), 4 Zn at 3.42 Å and 3 La (2 at 3.94 and 1 at 3.96 Å)", "La2": "6 Cu (4 at 2.99 and 2 at 3.03 Å), 6 Zn (2 at 3.14 and 4 at 3.18 Å) and 3 La (2 at 3.94 and 1 at 3.96 Å) [2 more Cu at 3.87 Å]", "Cu1": "6 Zn (4 at 2.58 and 2 at 2.67 Å) and 3 La (1 at 2.99 and 2 at 3.03 Å)", "Cu2": "2 Cu at 2.38 and 2.52 Å, 1 Zn at 2.66 Å and 6 La (2 at 2.99, 2 at 3.16 and 2 at 3.33 Å)", "Zn": "4 Cu (2 at 2.58, 1 at 2.66 and 1 at 2.67 Å), 3 Zn (1 at 2.69 and 2 at 3.10 Å) and 5 La (1 at 3.14, 2 at 3.18 and 2 at 3.42 Å)"}, "lowest_mixture_of_other_formulas": [{"formula": "LaCu2", "space_group": "P6/mmm", "share_of_atoms": 0.5, "formation_energy_eV_per_atom": -0.195, "structure_is_from": "the Materials Project"}, {"formula": "LaCu2Zn3", "space_group": "P6/mmm", "share_of_atoms": 0.286, "formation_energy_eV_per_atom": -0.313, "structure_is_by_analogy": true}, {"formula": "LaZn2", "space_group": "Imma", "share_of_atoms": 0.214, "formation_energy_eV_per_atom": -0.4, "structure_is_from": "the Materials Project"}], "energy_above_that_mixture_meV_per_atom": 33}, "notes_on_the_results": {"notes": ["The relaxed crystal is itself among the listed phases, one from Alexandria.", "No lower state came from starting with parallel or opposed spins."]}, "run_times": {"relaxation_and_ground_state": ["The learned potential PET-MAD, first guess at the structure, which DFT may not use (14 atoms): 16 s on 4 vCPUs (Intel Xeon).", "r²SCAN single point, 8 runs (14 atoms): from 15 s (120 k-points, light settings) to 65 s (120 k-points, spin-polarised, light settings) on 4 vCPUs (AMD EPYC), summing to 5.5 min.", "r²SCAN single point, 3 runs: from 18 s (14 atoms, 360 k-points) to 36 s (28 atoms, 60 k-points, spin-polarised, light settings) on 16 vCPUs (AMD EPYC), summing to 85 s.", "r²SCAN relaxation (14 atoms, 162 k-points, 5 steps): 21 s on 16 vCPUs (AMD EPYC).", "r²SCAN single point with band energies (14 atoms, 200 k-points, bands at 168 k-points): 27 s on 16 vCPUs (AMD EPYC).", "Together these used 58 vCPU-minutes."]}}